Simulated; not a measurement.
{"series": "Selective deposition: SiH₄ [silane], with no inhibitor, on two surfaces. The first is each member in turn, and the second is amorphous SiO₂ with 4.1 OH per nm²", "what_changes": "the first surface", "about": "These values are gathered from the members' own records, and the series may have further members that aren't given here. A pair of members is compared in the methods that have both. The methods disagree on it if two put it in opposite orders, each by more than any stated margin, and it's otherwise too close to tell if one is within that margin. Signs are counted likewise. A percentage is null where the mean size is within the margin. Agreement between methods doesn't show that they're right.", "quantities": [{"quantity": "log₁₀ of the precursor's uptake on the first surface over that on the second, at 250 °C", "methods_and_checks": ["Plane-wave PAW DFT, on periodic slabs. Learned potentials quenched any glass and proposed the poses and paths, and r²SCAN+rVV10 refined the lowest, so it gives the structures, bond lengths and charges. The other functionals' energies are single points on those structures, with hybrids only where the slab has a gap. A lower pose or path may exist, and only a few sorts of first reaction were searched. Rates are by transition-state theory, with the precursor at 10 Pa, and some vibrations only estimated. They can't exceed the collisions, so methods that reach that limit agree whatever their barriers. The precursor's uptake is how often an empty site gains it for at least a second. Where the bound molecule stays that long, every collision is assumed to count, less any that a calculated saddle before that state turns back. Otherwise it's the collisions times the chance of its likeliest reaction that leaves its central atom there. It has a range where a product can fall back or carry that atom off, or where the whole molecule, if it ignored its neighbours, would fill most sites but leaves within a second, as the further step that uses that state up takes a second or no time. Where r²SCAN+rVV10 has a by-product leave within that second, its calculated exit is the further step, and gives no range. A method that gives a member such a range has no value for it, so the tallies leave it out, and can overstate the agreement. An H that splits off on a metal is assumed not to return. rev-vdW-DF2 and optB88-vdW are close kin, so their agreement shows little. A star marks what is bound to the surface, and ·H a molecule or ligand that has taken up a hydrogen. This method's transition states missed our check against measurements: r²SCAN+rVV10 put 18 of 19, mostly of small molecules on silicon and metals, lower against the gas than experiments do, and was off by 0.38 eV on average (76% of their mean size, or 3.7 decades in a rate at 250 °C), and rev-vdW-DF2 by 0.30 eV (59%). A second check judged r²SCAN+rVV10's mean errors by pass marks that we fixed beforehand. Its measurements are mostly of small molecules, and its desorptions mostly of weakly bound ones, near 200 K. The 55 free-energy barriers to desorption from metals were 22% off, mostly too high, which passes, but is no better than guessing one value for all (rev-vdW-DF2 was 30% off, mostly too low, and misses). Without Au and Ag r²SCAN+rVV10's error is 32%, which would miss. The 31 on bare oxides and graphite were 18% off, which passes (rev-vdW-DF2 was 29% off, and misses). The 20 prefactors of desorption were 1.5 decades off, mostly too high, which only just passes, but is no better than guessing one value for all. The 16 free-energy barriers to a first reaction on metals were 26% off, mostly too low, which misses (rev-vdW-DF2 was 26% off, mostly too low, and misses). The 14 free-energy barriers to a layer's decomposition on metals were 51% off, mostly too high, which misses, and is no better than guessing one value for all (rev-vdW-DF2 was 50% off, and misses). The worst was four times too high, in a perfect layer that left its fragments no free site, and 3 more layers gave no value. The 10 chances that a precursor reacts at a collision were 4.2 decades off, too high in 8, which misses, and is no better than guessing one value for all (rev-vdW-DF2 was 4.0 decades off, too high in 8, and misses). About half of those references are our estimates from the dose that saturates a face, whereas the calculation is for its best site. The 12 chances that H₂ or CH₄ reacts at a collision with a metal were 1.6 decades off, too high in 12, which passes (rev-vdW-DF2 was 1.0 decades off, too high in 10, and passes). The 43 full layers' densities were 27% off, which misses. On metals the outcome was right for 42 of 43 molecules that react on heating, and 18 of 27 that leave whole, which misses. Another 5 of its slowest cases hadn't ended. No rate was checked for a precursor of Mo, Ru or Hf, on a native oxide, or for any precursor on a layer. Such calculations failed our test of whether they predict a measured selectivity. A kinetic rule, which we fixed beforehand, turned their energies into a call of growth on one surface, on the other, or with no selectivity. It was right for 22 of 50 published cases (44%), where always saying “no selectivity” is right for 25. Of the 25 selective cases it got 6 and had 3 backwards, and it called 9 of the other 25 selective. Where all the functionals agreed it was right for 19 of 38. On 24 further cases it got 11, as does that same guess. This tests the slabs, the energies and that rule together, and says nothing of any one energy's accuracy. The simpler comparisons of rates that are given here weren't tested themselves, and neither they nor the methods' agreement should be read as a forecast of whether or where a film grows. Each surface is one small, ideal patch, which is taken to stay as it is. A rate is that of the most reactive site that was found, however scarce, so a face with few such sites can seem as reactive as one with many. Steps, grain boundaries, dirt, later reactions, the precursor's decomposition in the gas and the growth of nuclei are left out, so a ratio of first steps' rates isn't a film's selectivity."], "members": [{"member": "Ge(100)-(2×1), with one H on each dimer atom", "note": "By r²SCAN+rVV10, on H-terminated Ge the precursor is taken up by reacting (Ge–H* + SiH₄ → Ge–SiH₃* + H₂), at under 10^-10 s⁻¹. On H-terminated Ge every H is taken to stay, but some may leave as H₂ at this temperature, and the uptake at the freed atoms, which is left out, could be far faster and so overturn any lead of the other face's. On SiO₂ the precursor is taken up by reacting (O–H* + SiH₄ → O–SiH₃* + H₂), at about 10^-10 s⁻¹. Its calculated uptake is at least tenfold faster on SiO₂ by all 5 methods. It's under 10^-4 s⁻¹ on both by all 5 methods. Our H-terminated Ge(100) is taken to keep all its H, but a dimer's loss of H₂ costs only 1.3 eV on average in r²SCAN+rVV10. So a hot face has some bare dimers, whose reactions are left out, and can outweigh those that are given.", "r²SCAN+rVV10": -4.2, "rev-vdW-DF2": -1.8, "optB88-vdW": -1.8, "HSE06-D3(BJ)": -2.7, "ωB97M-V": -5.0}, {"member": "Si(100)-(2×1), with one Cl on each dimer atom", "note": "By r²SCAN+rVV10, on Cl-terminated Si the precursor is taken up by reacting (SiH₄ → SiH₃* + H*, opening one of the face's Si–Si bonds), at under 10^-10 s⁻¹. On SiO₂ the precursor is taken up by reacting (O–H* + SiH₄ → O–SiH₃* + H₂), at about 10^-10 s⁻¹. Its calculated uptake is at least tenfold faster on SiO₂ by all 5 methods. It's under 10^-4 s⁻¹ on both by all 5 methods."}, {"member": "Si(100)-(2×1), with one H on each dimer atom", "note": "By r²SCAN+rVV10, on H-terminated Si the precursor is taken up by reacting (SiH₄ → SiH₃* + H*, opening one of the face's Si–Si bonds), at under 10^-10 s⁻¹. On SiO₂ the precursor is taken up by reacting (O–H* + SiH₄ → O–SiH₃* + H₂), at about 10^-10 s⁻¹. Its calculated uptake is at least tenfold faster on SiO₂ by all 5 methods. It's under 10^-4 s⁻¹ on both by all 5 methods. Our H-terminated Si(100) is taken to keep all its H, but a dimer's loss of H₂ costs only 2.2 eV on average in r²SCAN+rVV10. So a hot face has some bare dimers, whose reactions are left out, and can outweigh those that are given.", "r²SCAN+rVV10": -9.1, "rev-vdW-DF2": -8.0, "optB88-vdW": -8.2, "HSE06-D3(BJ)": -7.0, "ωB97M-V": -6.9}, {"member": "Si(110), with one H on each top Si atom", "note": "By r²SCAN+rVV10, on H-terminated Si(110) the precursor is taken up by reacting (Si–H* + SiH₄ → Si–SiH₃* + H₂), at under 10^-10 s⁻¹. On H-terminated Si(110) that reaction may have an easier way than the one that is given, so the rate may be too low. On SiO₂ the precursor is taken up by reacting (O–H* + SiH₄ → O–SiH₃* + H₂), at about 10^-10 s⁻¹. Its calculated uptake is at least tenfold faster on SiO₂ by all 5 methods. It's under 10^-4 s⁻¹ on both by all 5 methods. Its reaction on H-terminated Si(110) has these doubts. Another proposed path, which might be lower, came to nothing in DFT.", "r²SCAN+rVV10": -11.3, "rev-vdW-DF2": -10.7, "optB88-vdW": -11.7, "HSE06-D3(BJ)": -9.9, "ωB97M-V": -11.8}, {"member": "Si₀.₅Ge₀.₅(100)-(2×1), with one Cl on each dimer atom", "note": "By r²SCAN+rVV10, on Cl-terminated SiGe the precursor is taken up by reacting (SiH₄ → SiH₃* + H*, opening one of the face's Si–Ge bonds), at under 10^-10 s⁻¹. On SiO₂ the precursor is taken up by reacting (O–H* + SiH₄ → O–SiH₃* + H₂), at about 10^-10 s⁻¹. Its calculated uptake is left undecided between the two by all 5 methods. It's under 10^-4 s⁻¹ on both by all 5 methods."}, {"member": "Si₀.₅Ge₀.₅(100)-(2×1), with one H on each dimer atom", "note": "By r²SCAN+rVV10, on H-terminated SiGe the precursor is taken up by reacting (Ge–H* + SiH₄ → Ge–SiH₃* + H₂), at under 10^-10 s⁻¹. On H-terminated SiGe every H is taken to stay, but some may leave as H₂ at this temperature, and the uptake at the freed atoms, which is left out, could be far faster and so overturn any lead of the other face's. On SiO₂ the precursor is taken up by reacting (O–H* + SiH₄ → O–SiH₃* + H₂), at about 10^-10 s⁻¹. Its calculated uptake is at least tenfold faster on SiO₂ by all 5 methods. It's under 10^-4 s⁻¹ on both by all 5 methods. Our H-terminated SiGe(100) is taken to keep all its H, but a dimer's loss of H₂ costs only 1.7 eV on average in r²SCAN+rVV10. So a hot face has some bare dimers, whose reactions are left out, and can outweigh those that are given.", "r²SCAN+rVV10": -6.4, "rev-vdW-DF2": -4.0, "optB88-vdW": -4.4, "HSE06-D3(BJ)": -4.5, "ωB97M-V": -4.2}, {"member": "bare Ge(100), with buckled dimers (p(2×2))", "note": "By r²SCAN+rVV10, on bare Ge the precursor is taken up by reacting (SiH₄ → SiH₃* + H*), at about 10^0 s⁻¹. On SiO₂ the precursor is taken up by reacting (O–H* + SiH₄ → O–SiH₃* + H₂), at about 10^-10 s⁻¹. Its calculated uptake is at least tenfold faster on bare Ge by all 4 methods. Its binding on bare Ge has these doubts. Scissions were searched for within a row of dimers. One across the trough between two rows is given only if a pose fell that way, and its top might be lower, as one molecule's was by 0.25 eV.", "r²SCAN+rVV10": 9.7, "rev-vdW-DF2": 7.8, "optB88-vdW": 7.1, "HSE06-D3(BJ)": 10.2}, {"member": "bare Si(100), with buckled dimers (p(2×2))", "note": "By r²SCAN+rVV10, on bare Si the precursor is taken up by reacting (SiH₄ → SiH₃* + H* (one of its paths)), at about 10^3 s⁻¹. On SiO₂ the precursor is taken up by reacting (O–H* + SiH₄ → O–SiH₃* + H₂), at about 10^-10 s⁻¹. Its calculated uptake is at least tenfold faster on bare Si by all 4 methods. Its binding on bare Si has these doubts. Scissions were searched for within a row of dimers. One across the trough between two rows is given only if a pose fell that way, and its top might be lower, as one molecule's was by 0.25 eV.", "r²SCAN+rVV10": 12.6, "rev-vdW-DF2": 11.4, "optB88-vdW": 10.8, "HSE06-D3(BJ)": 13.7}, {"member": "bare Si₀.₅Ge₀.₅(100), with buckled dimers (p(2×2))", "note": "By r²SCAN+rVV10, on bare SiGe the precursor is taken up by reacting (SiH₄ → SiH₃* + H*), at about 10^2 s⁻¹. On SiO₂ the precursor is taken up by reacting (O–H* + SiH₄ → O–SiH₃* + H₂), at about 10^-10 s⁻¹. Its calculated uptake is at least tenfold faster on bare SiGe by all 4 methods. Its binding on bare SiGe has these doubts. Scissions were searched for within a row of dimers. One across the trough between two rows is given only if a pose fell that way, and its top might be lower, as one molecule's was by 0.25 eV.", "r²SCAN+rVV10": 11.1, "rev-vdW-DF2": 9.5, "optB88-vdW": 8.9, "HSE06-D3(BJ)": 12.1}], "agreement": {"margin": 1.0, "all methods": {"on_each_member's_sign": {"agree": 7, "disagree": 0}, "on_each_pair's_order": {"agree": 20, "disagree": 0, "too_close_to_tell": 1}}, "rev-vdW-DF2 against r²SCAN+rVV10": {"on_each_member's_sign": {"agree": 7, "disagree": 0}, "on_each_pair's_order": {"agree": 21, "disagree": 0}, "mean_difference": 0.257, "mean_absolute_difference_as_percent_of_the_mean_size": 17.4, "mean_absolute_difference_in_changes_between_members_as_percent_of_their_mean_size": 18.1}, "optB88-vdW against r²SCAN+rVV10": {"on_each_member's_sign": {"agree": 7, "disagree": 0}, "on_each_pair's_order": {"agree": 21, "disagree": 0}, "mean_difference": -0.243, "mean_absolute_difference_as_percent_of_the_mean_size": 19.1, "mean_absolute_difference_in_changes_between_members_as_percent_of_their_mean_size": 20.4}, "HSE06-D3(BJ) against r²SCAN+rVV10": {"on_each_member's_sign": {"agree": 7, "disagree": 0}, "on_each_pair's_order": {"agree": 21, "disagree": 0}, "mean_difference": 1.36, "mean_absolute_difference_as_percent_of_the_mean_size": 14.8, "mean_absolute_difference_in_changes_between_members_as_percent_of_their_mean_size": 5.5}, "ωB97M-V against r²SCAN+rVV10": {"on_each_member's_sign": {"agree": 4, "disagree": 0}, "on_each_pair's_order": {"agree": 5, "disagree": 0, "too_close_to_tell": 1}, "mean_difference": 0.775, "mean_absolute_difference_as_percent_of_the_mean_size": 18.4, "mean_absolute_difference_in_changes_between_members_as_percent_of_their_mean_size": 48.8}}}, {"quantity": "the precursor's binding energy on the first clean surface less that on the second, in eV, which is negative where the first binds it more strongly", "methods_and_checks": ["Plane-wave PAW DFT, on periodic slabs. Learned potentials quenched any glass and proposed the poses and paths, and r²SCAN+rVV10 refined the lowest, so it gives the structures, bond lengths and charges. The other functionals' energies are single points on those structures, with hybrids only where the slab has a gap. A lower pose or path may exist, and only a few sorts of first reaction were searched. This method's transition states missed our check against measurements: r²SCAN+rVV10 put 18 of 19, mostly of small molecules on silicon and metals, lower against the gas than experiments do, and was off by 0.38 eV on average (76% of their mean size, or 3.7 decades in a rate at 250 °C), and rev-vdW-DF2 by 0.30 eV (59%). A second check judged r²SCAN+rVV10's mean errors by pass marks that we fixed beforehand. Its measurements are mostly of small molecules, and its desorptions mostly of weakly bound ones, near 200 K. The 55 free-energy barriers to desorption from metals were 22% off, mostly too high, which passes, but is no better than guessing one value for all (rev-vdW-DF2 was 30% off, mostly too low, and misses). Without Au and Ag r²SCAN+rVV10's error is 32%, which would miss. The 31 on bare oxides and graphite were 18% off, which passes (rev-vdW-DF2 was 29% off, and misses). The 20 prefactors of desorption were 1.5 decades off, mostly too high, which only just passes, but is no better than guessing one value for all. The 16 free-energy barriers to a first reaction on metals were 26% off, mostly too low, which misses (rev-vdW-DF2 was 26% off, mostly too low, and misses). The 14 free-energy barriers to a layer's decomposition on metals were 51% off, mostly too high, which misses, and is no better than guessing one value for all (rev-vdW-DF2 was 50% off, and misses). The worst was four times too high, in a perfect layer that left its fragments no free site, and 3 more layers gave no value. The 10 chances that a precursor reacts at a collision were 4.2 decades off, too high in 8, which misses, and is no better than guessing one value for all (rev-vdW-DF2 was 4.0 decades off, too high in 8, and misses). About half of those references are our estimates from the dose that saturates a face, whereas the calculation is for its best site. The 12 chances that H₂ or CH₄ reacts at a collision with a metal were 1.6 decades off, too high in 12, which passes (rev-vdW-DF2 was 1.0 decades off, too high in 10, and passes). The 43 full layers' densities were 27% off, which misses. On metals the outcome was right for 42 of 43 molecules that react on heating, and 18 of 27 that leave whole, which misses. Another 5 of its slowest cases hadn't ended. No rate was checked for a precursor of Mo, Ru or Hf, on a native oxide, or for any precursor on a layer. These are calculated steps on ideal slabs, and no forecast of whether or where a film grows, even where the methods agree. A rule that we built on such steps called 22 of 50 published cases of selective deposition rightly (44%), where always saying “no selectivity” gets 25."], "members": [{"member": "Ge(100)-(2×1), with one H on each dimer atom", "note": "Our H-terminated Ge(100) is taken to keep all its H, but a dimer's loss of H₂ costs only 1.3 eV on average in r²SCAN+rVV10. So a hot face has some bare dimers, whose reactions are left out, and can outweigh those that are given.", "r²SCAN+rVV10": 0.12, "rev-vdW-DF2": 0.12, "optB88-vdW": 0.18, "HSE06-D3(BJ)": 0.09, "ωB97M-V": 0.09}, {"member": "Si(100)-(2×1), with one Cl on each dimer atom", "r²SCAN+rVV10": 0.2, "rev-vdW-DF2": 0.18, "optB88-vdW": 0.24, "HSE06-D3(BJ)": 0.25, "ωB97M-V": 0.22}, {"member": "Si(100)-(2×1), with one H on each dimer atom", "note": "Our H-terminated Si(100) is taken to keep all its H, but a dimer's loss of H₂ costs only 2.2 eV on average in r²SCAN+rVV10. So a hot face has some bare dimers, whose reactions are left out, and can outweigh those that are given.", "r²SCAN+rVV10": 0.14, "rev-vdW-DF2": 0.11, "optB88-vdW": 0.17, "HSE06-D3(BJ)": 0.12, "ωB97M-V": 0.1}, {"member": "Si(110), with one H on each top Si atom", "r²SCAN+rVV10": 0.18, "rev-vdW-DF2": 0.16, "optB88-vdW": 0.22, "HSE06-D3(BJ)": 0.19, "ωB97M-V": 0.18}, {"member": "Si₀.₅Ge₀.₅(100)-(2×1), with one Cl on each dimer atom", "r²SCAN+rVV10": 0.19, "rev-vdW-DF2": 0.18, "optB88-vdW": 0.25, "HSE06-D3(BJ)": 0.23, "ωB97M-V": 0.21}, {"member": "Si₀.₅Ge₀.₅(100)-(2×1), with one H on each dimer atom", "note": "Our H-terminated SiGe(100) is taken to keep all its H, but a dimer's loss of H₂ costs only 1.7 eV on average in r²SCAN+rVV10. So a hot face has some bare dimers, whose reactions are left out, and can outweigh those that are given.", "r²SCAN+rVV10": 0.12, "rev-vdW-DF2": 0.11, "optB88-vdW": 0.17, "HSE06-D3(BJ)": 0.1, "ωB97M-V": 0.09}, {"member": "bare Ge(100), with buckled dimers (p(2×2))", "note": "Its binding on bare Ge has these doubts. Scissions were searched for within a row of dimers. One across the trough between two rows is given only if a pose fell that way, and its top might be lower, as one molecule's was by 0.25 eV.", "r²SCAN+rVV10": -0.04, "rev-vdW-DF2": 0.03, "optB88-vdW": 0.1, "HSE06-D3(BJ)": -0.07}, {"member": "bare Si(100), with buckled dimers (p(2×2))", "note": "Its binding on bare Si has these doubts. Scissions were searched for within a row of dimers. One across the trough between two rows is given only if a pose fell that way, and its top might be lower, as one molecule's was by 0.25 eV.", "r²SCAN+rVV10": -0.11, "rev-vdW-DF2": -0.07, "optB88-vdW": 0.02, "HSE06-D3(BJ)": -0.16}, {"member": "bare Si₀.₅Ge₀.₅(100), with buckled dimers (p(2×2))", "note": "Its binding on bare SiGe has these doubts. Scissions were searched for within a row of dimers. One across the trough between two rows is given only if a pose fell that way, and its top might be lower, as one molecule's was by 0.25 eV.", "r²SCAN+rVV10": -0.11, "rev-vdW-DF2": -0.03, "optB88-vdW": 0.06, "HSE06-D3(BJ)": -0.15}], "agreement": {"margin": 0.05, "all methods": {"on_each_member's_sign": {"agree": 6, "disagree": 2, "too_close_to_tell": 1}, "on_each_pair's_order": {"agree": 24, "disagree": 0, "too_close_to_tell": 12}}, "rev-vdW-DF2 against r²SCAN+rVV10": {"on_each_member's_sign": {"agree": 7, "disagree": 0, "too_close_to_tell": 2}, "on_each_pair's_order": {"agree": 25, "disagree": 0, "too_close_to_tell": 11}, "mean_difference": 0.0111, "mean_absolute_difference_as_percent_of_the_mean_size": 23.1, "mean_absolute_difference_in_changes_between_members_as_percent_of_their_mean_size": 32.3}, "optB88-vdW against r²SCAN+rVV10": {"on_each_member's_sign": {"agree": 6, "disagree": 1, "too_close_to_tell": 2}, "on_each_pair's_order": {"agree": 24, "disagree": 0, "too_close_to_tell": 12}, "mean_difference": 0.08, "mean_absolute_difference_as_percent_of_the_mean_size": 59.5, "mean_absolute_difference_in_changes_between_members_as_percent_of_their_mean_size": 40.4}, "HSE06-D3(BJ) against r²SCAN+rVV10": {"on_each_member's_sign": {"agree": 8, "disagree": 0, "too_close_to_tell": 1}, "on_each_pair's_order": {"agree": 27, "disagree": 0, "too_close_to_tell": 9}, "mean_difference": -0.01, "mean_absolute_difference_as_percent_of_the_mean_size": 24.0, "mean_absolute_difference_in_changes_between_members_as_percent_of_their_mean_size": 28.1}, "ωB97M-V against r²SCAN+rVV10": {"on_each_member's_sign": {"agree": 6, "disagree": 0}, "on_each_pair's_order": {"agree": 7, "disagree": 0, "too_close_to_tell": 8}, "mean_difference": -0.01, "mean_absolute_difference_as_percent_of_the_mean_size": 14.7, "mean_absolute_difference_in_changes_between_members_as_percent_of_their_mean_size": null}}}]}